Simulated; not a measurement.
{"formula": "CaLaRh", "space_group": "P3m1", "property": "Bader charges", "method": {"name": "r²SCAN+rVV10, with Bader's analysis of the density", "program": "our DFT code", "known_error": "In our tests on over 100 crystals, our DFT code's and VASP's mean charges of an element differed by 0.01 e in the median, and by about 0.3 e at most, in perchlorates, where our DFT code's match a calculation with all the electrons."}, "notes": ["A Bader charge is not an oxidation state: in a salt it's usually smaller, and in an alloy it also counts how the atoms share the space.", "Our own script averages the atoms' charges, and gives any maximum of the density on a bond between two like atoms of a non-metal or metalloid to those atoms.", "Electrons between the atoms, as in an electride, count as an atom's unless the density has a maximum there."], "caution": "The crystal's structure or ground state is in some doubt; see the notes after the results.", "structure": {"cell": {"a": 4.069, "c": 6.65}, "sites": [["Ca", "1a", 0, 0, 0], ["La", "1b", "1/3", "2/3", 0.4699], ["Rh", "1c", "2/3", "1/3", 0.2572]], "relaxed_in": "r²SCAN+rVV10", "starting_structure": "a calculated one from the Alexandria database"}, "values": {"mean_charges_e": {"Ca": 1.15, "La": 0.76, "Rh": -1.91}, "mean_basin_volumes_Å3": {"Ca": 20.6, "La": 37.5, "Rh": 37.2}}, "ground_state": {"method": "r²SCAN+rVV10", "program": "our DFT code", "energy_above_hull_meV_per_atom": 108, "magnetic_order": "none"}, "notes_on_the_results": {"notes": ["The remaining notes are on the crystal's structure and ground state.", "Another structure of this formula, one built by analogy with a form of LaMgRh, in space group Pnma, lies 31 meV per atom below the crystal."]}, "run_times": {"this_property": ["Our DFT code, r²SCAN+rVV10 single point with Bader charges (3 atoms, 2,560 k-points): 35 s on 4 vCPUs (Intel Xeon)."]}}